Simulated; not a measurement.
{"formula": "PtB", "space_group": "R-3m", "property": "electric field gradients and quadrupole couplings", "method": {"name": "r²SCAN", "program": "dft", "known_error": "These runs use's own PAW data, which differ from the ground state's."}, "notes": ["The gradients are for atoms at rest. Vzz is the tensor's principal value of largest size. A coupling is the size of eQVzz/h, for the isotope's tabulated quadrupole moment Q (Stone, IAEA, INDC(NDS)-0833, 2021).", "Spin–orbit coupling is left out, which can move the gradients at and beside Pt. In our tests it moved some heavy elements' by next to nothing, and Bi's in Bi₂Se₃ by over half.", "We haven't compared a gradient at Pt with measurement, so the known error doesn't cover it."], "caution": "Some of these results are doubtful; see the notes after them.", "values": {"sites": {"Pt": {"Vzz_1e21_V_per_m2": -33.0, "asymmetry": 0.0, "Vzz_axis": "along c (towards a neighbouring B)"}, "B": {"Vzz_1e21_V_per_m2": -0.67, "asymmetry": 0.0, "isotope": "11B", "quadrupole_coupling_size_MHz": 0.656, "highest_NQR_line_MHz": 0.328}}}, "structure": {"cell": {"a": 3.079, "c": 17.012}, "sites": [["Pt", "6c", 0, 0, 0.2363], ["B", "6c", 0, 0, 0.362]], "relaxed_in": "r²SCAN", "starting_structure": "a calculated one from the Open Quantum Materials Database"}, "ground_state": {"method": "r²SCAN", "program": "dft", "energy_above_hull_meV_per_atom": 13, "magnetic_order": "none"}, "notes_on_the_results": {"notes": ["By Löwdin's projections in the DFT code, Pt's d orbitals hold 8.75 electrons, and dxy + dx²−y² − (dxz + dyz)/2 − dz² is +0.13, with z along the axis of Vzz. These counts move charge from anions to cations, so they compare only between sites with like neighbours, and to about 0.03 electron. A positive imbalance makes Vzz more positive, but uneven p orbitals, which aren't counted, often outweigh it.", "The gradient at Pt is what is left of large parts that cancel.", "At B, a coarser mesh of k-points may change the gradient by up to a quarter, or by 0.04 × 10²¹ V/m² where it is small."]}, "run_times": {"this_property": ["r²SCAN single point with electric field gradients (4 atoms, 23,328 k-points): 3.1 min on 4 vCPUs (Intel Xeon).", "r²SCAN single point with electric field gradients on a coarser k-mesh as a check (4 atoms, 8,788 k-points): 21 s on 4 vCPUs (Intel Xeon).", "r²SCAN single point (4 atoms, 5,324 k-points): 18 s on 4 vCPUs (AMD EPYC).", "Together these used 15 vCPU-minutes."]}}